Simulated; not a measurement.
{"title": "On NiCl₂(10-14), one Ni atom takes 2 py", "sort": "ligand addition", "process": "A model of a step in thermal atomic layer etching. Materials and reagents are varied systematically, so this pair needn't be a known or workable etch.", "surface": "NiCl₂(10-14). The reacting atom is one of the top Ni atoms, chosen for its low coordination. It starts with 5 Cl as neighbours, of which no Cl is terminal.", "notation": "Each energy is that of its equation's right side less the left, so it's negative where energy is released. What isn't in square brackets is a gas. py is pyridine.", "series": [{"series": "On chlorides, heavier halides and chlorinated surfaces, a metal atom takes 2 py", "what_changes": "the surface", "here": "NiCl₂(10-14)"}, {"series": "On the (10-14) face of a dichloride of the CdCl₂ type, a metal atom takes 2 py", "what_changes": "the compound", "here": "NiCl₂"}, {"series": "On NiCl₂(10-14), one Ni atom takes 2 of a neutral base", "what_changes": "the ligand", "here": "py"}, {"series": "On NiCl₂(10-14), one Ni atom takes one py after another", "what_changes": "their number", "here": 2}], "method": {"slab": "The slab was cut from the crystal, at r²SCAN+rVV10's lattice, as a stoichiometric and nonpolar one whose ending the learned potential PET-MAD chose. Both its sides were relaxed in r²SCAN+rVV10 before its lowest atoms were held. Its ions start in high spin, all parallel. The searches for lower electronic states keep that order, and no Hubbard U is used. For this record DFT relaxed all but the 18 held atoms of the slab's 72 (Ni₂₄Cl₄₈), in a periodic cell of 12.48 by 12.48 Å at 112° (1.44 nm²) that is 27.5 Å high.", "dft": "Plane-wave PAW DFT in our DFT code, with a cutoff of 570 eV (around which the plane waves fade out), the Γ point alone, Gaussian smearing of 0.02 eV and a dipole correction. Each gas is one molecule in a box, at the same cutoff. Structures were converged on r²SCAN+rVV10's own forces, to 0.03 eV/Å unless a doubt says otherwise, by our optimiser, in which a learned potential only chooses the next point. Each energy is then a single point with a search for lower electronic states, magnetic ones included. The values in HSE06-D3(BJ), rev-vdW-DF2, RPBE and ωB97M-V are such single points on r²SCAN+rVV10's structures, and not those methods' own minima or saddles. RPBE has no dispersion term, so can put a state that dispersion binds, as it does a large adsorbed molecule, far too high.", "search": "Each changed surface was searched with the potential PET-MAD-S 1.6, learned from r²SCAN without spin, with D3(BJ) added, in 144 to 480 relaxations from random starts, short hot dynamics, ligands placed anew and hops of anions. That potential was shown Mg in place of Ni, and Zn for the reacting atom. The lowest forms were then annealed and ranked again by a second learned potential, for further starts. Only forms in which every ligand is whole and bonded to the reacting atom, and no other metal atom has moved by over 1.6 Å, were counted. Those counts include a deeper search, from new starts and with more moves of anions, for the surface with 2 py on its Ni atom and the surface without its Ni atom and 2 Cl. The vacancy was also searched without the limit on moves, which gained 0.1 eV at most. More starts were then made from these states' forms and their relatives' (with other ligands, or more or fewer, on this slab or a like one), and most were first relaxed and ranked with a second learned potential. Such a start led DFT to the given form of [the surface with 2 py on its Ni atom]. This record's counts and times leave out that ranking, and the starts that weren't kept. Molecules' shapes and spins were searched with the learned potential OrbMol-v2. DFT relaxed the lowest one or few of each, and its own lowest is given. A lower form may exist.", "crystal": "The bulk crystal is NiCl₂ in the space group R-3m, relaxed in r²SCAN+rVV10, with a 7×7×7 mesh of k-points. It starts as a ferromagnet, and its largest moment in μB ends at 1.7 in HSE06-D3(BJ), 1.5 in RPBE, 1.4 in rev-vdW-DF2, 1.6 in r²SCAN+rVV10 and 1.7 in ωB97M-V."}, "known_errors": ["This sort of step hasn't been checked against measurements on surfaces.", "A search with twice the effort and another seed led DFT to a form of one of the changed surfaces over 0.1 eV lower in 11 of 46 repeated cases (by up to 1.33 eV). Those repeats were made without any deeper search. On halides, slabs with 1.5 to 2.1 times the atoms changed 12 cases' energies by 0.076 eV on average (2.1% of their mean size), and by at most 0.22. VASP, on the same structures and where it found the same total moments, changed 26 cases' energies by 0.035 eV on average (1.3% of their mean size), and by at most 0.18. A finer k-mesh changed 24 cases' energies by 0.007 eV on average (0.2% of their mean size), and by at most 0.08.", "With two or more ligands on the atom, one search alone can miss a far lower form. ", "Molecules and crystals passed our check of the changes between like cases, against measured or tabulated enthalpies, which include the vibrations that these energies lack. r²SCAN+rVV10's mean errors, with their shares of the enthalpies' mean size, were 0.17 eV (5%) for 19 sublimations of halides, 0.10 eV (9%) for 13 gaseous dimers and adducts, 0.31 eV (33%) for 9 gas reactions that each exchange two to four F for Cl (half of it from InF₃ alone) and 0.33 eV (35%) for 4 reactions that form gaseous acetylacetonates. In the first two groups its values mostly lie above the enthalpies. On r²SCAN+rVV10's structures the four shares were 4, 8, 50 and 52% in HSE06-D3(BJ); 11, 10, 39 and 46% in rev-vdW-DF2; 43, 42, 41 and 53% in RPBE; 4, 5, 35 and 24% in ωB97M-V.", "Energies are electronic ones, extrapolated to no smearing, with no zero-point, thermal or entropy terms and no spin–orbit coupling. They hold for this slab and coverage, and the slab's size wasn't varied for this case.", "These are differences between minima. No barrier was calculated, nor any decomposition of the ligands, and each gas is the one written molecule, though some would condense or form larger ones."], "doubts": ["Some of these results are doubtful; see the notes after them."], "values": [{"quantity": "energy to take up the last ligand", "definition": "[the surface with 1 py on its Ni atom] + pyridine → [the surface with 2 py on its Ni atom]", "eV": {"HSE06-D3(BJ)": -0.25, "rev-vdW-DF2": -0.27, "ωB97M-V": -0.29}}, {"quantity": "energy for the atom to leave with its ligands", "definition": "[the surface with 2 py on its Ni atom] → [the surface without its Ni atom and 2 Cl] + NiCl₂(py)₂", "eV": {"r²SCAN+rVV10": 2.44, "HSE06-D3(BJ)": 2.26, "rev-vdW-DF2": 2.12, "ωB97M-V": 2.52}}, {"quantity": "energy for the atom to leave as its plain halide", "definition": "[the starting surface] → [the surface without its Ni atom and 2 Cl] + NiCl₂", "eV": {"r²SCAN+rVV10": 3.42, "HSE06-D3(BJ)": 3.31, "rev-vdW-DF2": 2.75, "RPBE": 1.39, "ωB97M-V": 3.47}, "agreement": "The 4 methods with dispersion agree on the sign, and span 0.72 eV, or 21% of r²SCAN+rVV10's value. RPBE, without dispersion, has the same sign as r²SCAN+rVV10."}, {"quantity": "energy of the whole removal from this site", "definition": "[the starting surface] + 2 pyridine → [the surface without its Ni atom and 2 Cl] + NiCl₂(py)₂", "eV": {"r²SCAN+rVV10": 0.7, "HSE06-D3(BJ)": 0.66, "rev-vdW-DF2": 0.55, "RPBE": -0.08, "ωB97M-V": 0.8}, "agreement": "The 4 methods with dispersion agree on the sign, and span 0.25 eV, or 36% of r²SCAN+rVV10's value. RPBE, without dispersion, has the opposite sign to r²SCAN+rVV10."}, {"quantity": "energy of the whole removal from the bulk crystal", "definition": "[one Ni atom's share of the bulk crystal] + 2 pyridine → NiCl₂(py)₂", "eV": {"r²SCAN+rVV10": -0.11, "HSE06-D3(BJ)": -0.08, "rev-vdW-DF2": -0.17, "RPBE": -0.58, "ωB97M-V": -0.04}, "agreement": "The 4 methods with dispersion agree on the sign, and span 0.13 eV, or 118% of r²SCAN+rVV10's value. RPBE, without dispersion, has the same sign as r²SCAN+rVV10."}], "notes": ["With 2 py, a form with a ligand on a neighbouring atom may lie lower.", "With 2 py, 1 of the surface's own Cl has gone to a new site, and that state's energy includes this, on which the methods can differ much.", "For NiCl₂(py)₂, a form whose total moment is 2 μB smaller lies only 0.20 eV higher in r²SCAN+rVV10. The other methods didn't calculate it."], "states": {"about": "All of these are r²SCAN+rVV10's, unless a key names another method. An atom's number is its place in the cell, and a bonded neighbour is any atom within about 1.3 times the sum of the covalent radii. Atoms' moments are Hirshfeld's. A slab's gap and edges are those of the whole thin slab at its k-points, surface states and underside included, so they aren't the material's own. Where a molecule has no bound empty level, its LUMO is a state of its box. The dipole is the whole cell's, and is positive where its positive end is on top. Numbers differ from state to state. Positions are those of the reacting atom, its ligands and their bonded neighbours, or of the atoms around a vacancy, with the vacuum along +z.", "each": [{"state": "the starting surface", "formula": "Ni₂₄Cl₄₈", "bonded_neighbours_Å": {"Ni23": "Cl61 2.30, Cl66 2.30, Cl48 2.32, Cl58 2.41, Cl57 2.41"}, "bonds_that_tie_it_to_the_surface_Å": {"Ni23": [2.3, 2.3, 2.32, 2.41, 2.41]}, "bader_charges_e": {"Ni23": 1.11}, "moments_muB": {"cell": 48.0, "Ni23": 1.62, "sizes on the other Ni": "1.59 to 1.62"}, "gap_eV": {"r²SCAN+rVV10": 1.77, "HSE06-D3(BJ)": 3.66}, "band_edges_from_the_vacuum_eV": {"r²SCAN+rVV10": {"highest_filled": -6.74, "lowest_empty": -4.97}, "HSE06-D3(BJ)": {"highest_filled": -7.54, "lowest_empty": -3.88}}, "dipole_e_Å": 0.0, "positions_Å": "Ni23 9.66 1.98 13.49; Cl48 9.74 2.10 11.17; Cl57 9.17 4.34 13.56; Cl58 12.03 2.41 13.56; Cl61 10.26 -0.20 13.86; Cl66 7.41 1.73 13.87"}, {"state": "the surface with 1 py on its Ni atom", "formula": "Ni₂₄C₅H₅NCl₄₈", "other_starts_relaxed_by_dft_lie_higher_by_eV": [0.0], "bonded_neighbours_Å": {"Ni23": "N73 2.03, Cl66 2.37, Cl61 2.37, Cl58 2.45, Cl57 2.46, Cl48 2.47"}, "bonds_that_tie_it_to_the_surface_Å": {"Ni23": [2.37, 2.37, 2.45, 2.46, 2.47]}, "ligands'_bonds_to_metal_atoms_Å": ["py: N73–Ni23 2.03"], "rise_from_its_starting_place_Å": 0.27, "bader_charges_e": {"Ni23": 1.14, "N73": -1.3, "sum over the ligands": 0.13}, "moments_muB": {"cell": 48.0, "Ni23": 1.6, "sizes on the other Ni": "1.59 to 1.62"}, "gap_eV": {"r²SCAN+rVV10": 1.67, "HSE06-D3(BJ)": 3.55}, "dipole_e_Å": 0.96}, {"state": "the surface with 2 py on its Ni atom", "formula": "Ni₂₄C₁₀H₁₀N₂Cl₄₈", "other_starts_relaxed_by_dft_lie_higher_by_eV": [0.3, 0.34, 0.34], "bonded_neighbours_Å": {"Ni23": "N84 2.00, N73 2.06, Cl66 2.37, Cl57 2.40, Cl58 2.45"}, "bonds_that_tie_it_to_the_surface_Å": {"Ni23": [2.37, 2.4, 2.45]}, "ligands'_bonds_to_metal_atoms_Å": ["py: N73–Ni23 2.06", "py: N84–Ni23 2.00"], "rise_from_its_starting_place_Å": 0.76, "bader_charges_e": {"Ni23": 1.16, "N73": -1.31, "N84": -1.31, "sum over the ligands": 0.27}, "moments_muB": {"cell": 48.0, "Ni23": 1.61, "sizes on the other Ni": "1.58 to 1.62"}, "gap_eV": {"r²SCAN+rVV10": 1.49, "HSE06-D3(BJ)": 3.3}, "band_edges_from_the_vacuum_eV": {"r²SCAN+rVV10": {"highest_filled": -5.5, "lowest_empty": -4.01}, "HSE06-D3(BJ)": {"highest_filled": -6.26, "lowest_empty": -2.95}}, "dipole_e_Å": 0.89, "positions_Å": "Ni23 9.72 2.47 14.24; Cl57 9.14 4.69 13.53; Cl58 12.10 2.53 13.68; Cl66 7.38 2.08 14.28; N73 9.97 3.31 16.11; C74 11.17 3.29 16.71; C75 11.41 3.97 17.89; C76 10.39 4.70 18.47; C77 9.15 4.71 17.86; C78 8.98 4.00 16.68; H79 11.94 2.68 16.25; H80 12.40 3.92 18.33; H81 10.56 5.26 19.39; H82 8.31 5.26 18.27; H83 8.02 3.97 16.17; N84 9.88 0.57 14.87; C85 9.63 0.26 16.14; C86 9.78 -1.03 16.64; C87 10.21 -2.03 15.78; C88 10.44 -1.71 14.46; C89 10.27 -0.40 14.03; H90 9.30 1.06 16.79; H91 9.58 -1.22 17.68; H92 10.36 -3.04 16.13; H93 10.76 -2.45 13.75; H94 10.39 -0.12 12.99"}, {"state": "pyridine", "formula": "C₅H₅N", "bader_charges_e": {"N1": -1.24}}, {"state": "the surface without its Ni atom and 2 Cl", "formula": "Ni₂₃Cl₄₆", "other_starts_relaxed_by_dft_lie_higher_by_eV": [0.0, 1.11], "bonded_neighbours_Å": {"Cl47": "Ni19 2.32, Ni16 2.32", "Cl57": "Ni23 2.20, Ni19 2.41", "Cl56": "Ni22 2.20, Ni16 2.41", "Ni23": "Cl57 2.20, Cl59 2.24, Cl60 2.29, Cl58 2.30", "Ni22": "Cl56 2.20, Cl63 2.24, Cl54 2.29, Cl45 2.29", "Cl59": "Ni23 2.24, Ni17 2.34", "Ni21": "Cl52 2.36, Cl53 2.37, Cl55 2.38, Cl58 2.40, Cl33 2.40, Cl60 2.44", "Ni17": "Cl61 2.29, Cl33 2.32, Cl59 2.34, Cl48 2.39, Cl60 2.41"}, "moments_muB": {"cell": 46.0, "sizes on the other Ni": "1.59 to 1.64"}, "gap_eV": {"r²SCAN+rVV10": 1.41, "HSE06-D3(BJ)": 3.27}, "dipole_e_Å": 0.2, "positions_Å": "Ni17 15.47 -1.84 13.50; Ni21 15.00 0.59 11.11; Ni22 6.77 4.25 13.47; Ni23 12.85 0.17 13.47; Cl47 9.73 2.09 11.12; Cl56 8.97 4.28 13.61; Cl57 12.05 2.21 13.61; Cl59 13.18 -2.00 13.97"}, {"state": "NiCl₂(py)₂", "formula": "NiC₁₀H₁₀N₂Cl₂", "other_starts_relaxed_by_dft_lie_higher_by_eV": [0.2], "bonded_neighbours_Å": {"Ni1": "N15 2.00, N4 2.00, Cl2 2.20, Cl3 2.20"}, "bader_charges_e": {"Ni1": 1.14, "Cl2": -0.69, "Cl3": -0.69, "N4": -1.3, "N15": -1.3}, "moments_muB": {"molecule": 2.0, "Ni1": 1.66}, "homo_lumo_gap_eV": {"r²SCAN+rVV10": 2.26, "HSE06-D3(BJ)": 4.11}, "positions_Å": "Ni1 10.87 7.80 8.20; Cl2 12.45 8.55 6.87; Cl3 9.52 6.07 8.43; N4 9.61 9.35 8.35; C5 9.89 10.53 7.77; C6 9.04 11.62 7.88; C7 7.88 11.49 8.63; C8 7.60 10.28 9.23; C9 8.49 9.23 9.07; H10 10.81 10.56 7.20; H11 9.30 12.55 7.39; H12 7.20 12.33 8.74; H13 6.70 10.13 9.82; H14 8.31 8.25 9.49; N15 11.70 7.97 10.01; C16 11.34 7.17 11.03; C17 11.89 7.30 12.29; C18 12.84 8.28 12.52; C19 13.21 9.11 11.47; C20 12.63 8.92 10.23; H21 10.60 6.42 10.79; H22 11.57 6.63 13.08; H23 13.29 8.41 13.50; H24 13.96 9.89 11.59; H25 12.89 9.51 9.36"}, {"state": "NiCl₂", "formula": "NiCl₂", "bonded_neighbours_Å": {"Ni1": "Cl3 2.04, Cl2 2.04"}, "bader_charges_e": {"Ni1": 0.99, "Cl3": -0.49}, "moments_muB": {"molecule": 2.0, "Ni1": 1.55, "Cl2": 0.22, "Cl3": 0.22}}]}, "notes_on_the_results": {"doubts": ["The relaxation of NiCl₂(py)₂ ran out of steps, with a largest force of 0.04 eV/Å."]}, "run_times": ["r²SCAN+rVV10 relaxation in our DFT code, with the learned potential PET-MAD choosing the steps, 15 runs (69 to 94 atoms): 149 to 1,064 s each on 16 vCPUs (AMD EPYC, Intel Xeon, Intel Xeon Platinum 8488C).", "r²SCAN+rVV10 single point in our DFT code, with a search for lower electronic states, 14 runs (69 to 94 atoms): 85 to 449 s each on 16 vCPUs (AMD EPYC, AMD EPYC 9755, Intel Xeon).", "search for low forms with the learned potential PET-MAD and D3(BJ), 5 runs (69 to 94 atoms): 716 to 1,787 s each on 16 vCPUs (AMD EPYC, Intel Xeon).", "search for low forms with the learned potential PET-MAD and D3(BJ), 3 runs (69 to 72 atoms): 618 to 865 s each on 32 vCPUs (AMD EPYC, Intel Xeon).", "rev-vdW-DF2 single point in our DFT code, with a search for lower electronic states, 5 runs (69 to 94 atoms): 55 to 246 s each on 16 vCPUs (AMD EPYC, AMD EPYC 9755).", "RPBE single point in our DFT code, with a search for lower electronic states, 5 runs (69 to 94 atoms): 38 to 127 s each on 16 vCPUs (AMD EPYC, AMD EPYC 9755).", "HSE06-D3(BJ) single point in our DFT code, with a search for lower electronic states, 4 runs (69 to 83 atoms): 21 to 27 s each on one H200.", "ωB97M-V single point in our DFT code, with a search for lower electronic states, 3 runs (69 to 72 atoms): 49 to 63 s each on one H200.", "anneals by molecular dynamics, and relaxations with a learned potential, and not DFT, 4 runs (69 to 94 atoms): 94 to 202 s each on one shared H100.", "ωB97M-V single point in our DFT code, with a search for lower electronic states, 2 runs (83 to 94 atoms): 53 to 54 s each on one H100.", "HSE06-D3(BJ) single point in our DFT code, with a search for lower electronic states (94 atoms): 22 s on one H100.", "search for a molecule's low forms with the learned potential OrbMol-v2, 3 runs (3 to 25 atoms): 17 to 1,007 s each on 8 vCPUs (AMD EPYC, Intel Xeon).", "r²SCAN+rVV10 relaxation of a molecule in our DFT code, with the learned potential OrbMol-v2 choosing the steps, 4 runs (3 to 25 atoms): 90 to 1,419 s each on 16 vCPUs (AMD EPYC).", "r²SCAN+rVV10 single point of a molecule in our DFT code, with a search for lower electronic states, 2 runs (3 to 11 atoms): 74 to 88 s each on 8 vCPUs (AMD EPYC).", "rev-vdW-DF2 single point of a molecule in our DFT code, with a search for lower electronic states, 2 runs (3 to 11 atoms): 30 to 54 s each on 8 vCPUs (AMD EPYC).", "RPBE single point of a molecule in our DFT code, with a search for lower electronic states, 2 runs (3 to 11 atoms): 16 to 25 s each on 8 vCPUs (AMD EPYC).", "HSE06-D3(BJ) single point of a molecule in our DFT code, with a search for lower electronic states (11 atoms): 37 s on 8 vCPUs (AMD EPYC).", "ωB97M-V single point of a molecule in our DFT code, with a search for lower electronic states (11 atoms): 92 s on 8 vCPUs (AMD EPYC).", "r²SCAN+rVV10 single point of a molecule in our DFT code, with a search for lower electronic states, 2 runs (25 atoms): 103 to 122 s each on 16 vCPUs (AMD EPYC).", "rev-vdW-DF2 single point of a molecule in our DFT code, with a search for lower electronic states (25 atoms): 73 s on 16 vCPUs (AMD EPYC).", "RPBE single point of a molecule in our DFT code, with a search for lower electronic states (25 atoms): 47 s on 16 vCPUs (AMD EPYC).", "HSE06-D3(BJ) single point of a molecule in our DFT code, with a search for lower electronic states (25 atoms): 21 s on one H100.", "ωB97M-V single point of a molecule in our DFT code, with a search for lower electronic states (25 atoms): 56 s on one H100.", "HSE06-D3(BJ) single point of a molecule in our DFT code, with a search for lower electronic states (3 atoms): 13 s on one H200.", "ωB97M-V single point of a molecule in our DFT code, with a search for lower electronic states (3 atoms): 22 s on one H200.", "r²SCAN+rVV10 single point of the bulk crystal in our DFT code, with a search for lower electronic states (3 atoms): 4 s on 16 vCPUs (AMD EPYC).", "rev-vdW-DF2 single point of the bulk crystal in our DFT code, with a search for lower electronic states (3 atoms): 5 s on 16 vCPUs (AMD EPYC).", "RPBE single point of the bulk crystal in our DFT code, with a search for lower electronic states (3 atoms): 4 s on 16 vCPUs (AMD EPYC).", "HSE06-D3(BJ) single point of the bulk crystal in our DFT code, with a search for lower electronic states (3 atoms): 46 s on 16 vCPUs (AMD EPYC).", "ωB97M-V single point of the bulk crystal in our DFT code, with a search for lower electronic states (3 atoms): 14 s on one H200."]}